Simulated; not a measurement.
{"material": "amorphous Mg₅₀Si₅₀ oxynitride with 40% N", "nominal_atomic_percent": {"Mg": 22.22, "N": 22.22, "O": 33.33, "Si": 22.22}, "how_its_cells_were_made": "The learned potential PET-MAD-S 1.6 cooled 6 melts of about 99 atoms (starting temperature 3700 to 4000 K) at 82 to 87 K/ps, with its pressure corrected to DFT's, to 45% of their starting temperature, and then to 300 K in a few ps. VASP, in r²SCAN+rVV10 without spin, then relaxed each glass's atoms and volume at 0 K. Springs kept the hot anions from pairing. So fast a quench leaves more disorder than a real glass has, and the composition may really crystallise or unmix.", "cell": "Number 2 of 6. One cell's values scatter about the glass's.", "atoms_in_the_cell": {"Mg": 22, "N": 22, "O": 33, "Si": 22}, "structure": {"method": "A learned potential's quench, last relaxed in r²SCAN+rVV10 by our DFT code.", "cubic_cell_side_angstrom": 10.435, "positions_angstrom": {"Mg": [[1.92, 7.98, 3.68], [0.7, 6.72, 1.19], [9.19, 0.13, 8.32], [5.9, 3.02, 5.03], [2.01, 9.01, 0.8], [8.19, 5.84, 7.76], [3.27, 7.08, 8.1], [8.36, 8.59, 5.92], [0.55, 5.35, 8.31], [4.07, 3.69, 2.04], [9.51, 0.99, 4.56], [1.7, 2.06, 3.8], [4.89, 8.56, 5.58], [5.39, 5.03, 9.65], [2.86, 3.49, 8.95], [8.54, 4.73, 0.63], [6.1, 5.21, 3.6], [1.22, 9.95, 6.25], [9.23, 9.15, 0.59], [7.58, 2.93, 3.06], [6.89, 2.9, 7.94], [2.94, 5.08, 4.73]], "N": [[10.3, 4.94, 1.48], [0.74, 3.31, 7.86], [0.39, 2.67, 0.08], [1.93, 3.76, 2.34], [1.28, 7.15, 7.76], [3.8, 2.2, 0.63], [8.57, 2.03, 8.98], [2.82, 8.68, 9.25], [7.58, 4.4, 4.82], [4.02, 9.9, 0.98], [9.69, 5.88, 6.43], [5.39, 7.58, 1.69], [4.44, 0.61, 8.84], [6.58, 9.5, 5.24], [5.82, 1.66, 6.67], [0.35, 8.17, 10.32], [3.61, 10.33, 6.05], [8.83, 9.63, 3.64], [4.04, 8.9, 3.68], [10.16, 2.31, 2.92], [7.39, 1.36, 4.37], [1.49, 0.51, 1.45]], "O": [[8.21, 7.88, 1.76], [3.93, 5.16, 8.23], [8.48, 6.94, 4.27], [4.15, 5.76, 3.3], [5.61, 3.37, 3.14], [9.17, 0.7, 0.85], [5.47, 8.59, 9.2], [8.42, 0.28, 6.6], [3.04, 2.22, 7.31], [0.71, 1.39, 5.81], [6.48, 1.06, 0.12], [3.43, 1.11, 3.24], [2.6, 7.26, 1.76], [2.03, 3.43, 5.24], [5.5, 3.12, 9.31], [1.68, 9.91, 4.29], [1.8, 4.89, 9.97], [7.11, 5.5, 1.79], [4.69, 4.52, 5.68], [6.3, 9.98, 2.46], [10.24, 4.81, 4.16], [7.91, 2.98, 1.09], [4.32, 5.3, 0.77], [0.19, 7.74, 2.78], [9.23, 4.62, 9.15], [6.43, 4.98, 7.75], [8.04, 9.39, 9.5], [1.78, 6.66, 5.16], [7.11, 6.86, 10.04], [4.73, 6.97, 6.69], [0.56, 9.85, 8.12], [7.55, 7.7, 7.59], [10.35, 8.46, 5.81]], "Si": [[0.24, 4.0, 2.87], [1.12, 8.49, 8.86], [1.18, 4.07, 0.76], [5.01, 5.39, 6.97], [3.12, 0.92, 1.51], [0.54, 7.02, 6.22], [7.24, 10.17, 3.77], [3.27, 10.24, 4.35], [7.04, 8.24, 9.01], [0.14, 1.52, 1.38], [4.03, 6.48, 1.84], [4.93, 9.13, 2.25], [1.53, 2.61, 6.55], [9.13, 8.04, 3.23], [7.98, 1.69, 0.14], [6.92, 7.0, 1.27], [4.25, 1.04, 7.16], [5.07, 1.73, 10.04], [4.18, 9.55, 9.63], [8.92, 5.38, 4.97], [6.97, 0.62, 5.9], [9.97, 3.05, 9.04]]}}, "density": {"method": "The volume that VASP's r²SCAN+rVV10 gave after the learned potential's quench.", "known_error": "It was 4% from the measured density (root mean square) in 45 oxide glasses and dense films.", "g_per_cm3": 2.91}, "thermal_conductivity": {"method": "Calculated by the harmonic theory of Allen and Feldman, in r²SCAN+rVV10 without spin, by our plane-wave PAW DFT code. That relaxed the cell's atoms again at its volume, to 0.003 eV/Å, and found its force constants by perturbation theory, at 500 eV and Γ. They were interpolated to 4×4×4 wavevectors, with the long-ranged forces of the Born charges. A mode's diffusivity sums its couplings to the others by the heat flux, and we gave that sum's delta function a Gaussian's standard deviation of 1.5 meV, which is four spacings of the lower half of the modes. The modes have Bose–Einstein statistics, and the structure is frozen at every temperature. Anharmonicity, the long free paths of sound waves, any electrons' heat and a film's interfaces are left out.", "known_error": "It usually reads low, and it failed its check on films. For about 55 bulk oxide glasses at room temperature, it gave a median 0.8 of the measured value, and 0.65 to 1.1 for eight in ten. About a quarter of those were measured as diffusivities, which we multiplied by our own heat capacities. For 19 oxide and nitride films the median was 0.8 too, but that range was 0.5 to 1.6, and it predicted the changes between one laboratory's films no better than assuming none. In–Zn and In–Ga–Zn oxides read 0.45 to 0.75, and no oxide of Hf or Zr could be checked. Other temperatures are nearly unchecked, and the cold values can be much lower still, as Si₃N₄'s was at 100 K.", "at_300_k_w_per_m_k": 1.25, "along_x_y_and_z_at_300_k_w_per_m_k": [1.28, 1.16, 1.32], "by_temperature_w_per_m_k": {"100 K": 0.541, "150 K": 0.821, "200 K": 1.02, "250 K": 1.15, "300 K": 1.25, "400 K": 1.38, "500 K": 1.46, "600 K": 1.5}}, "dielectric_response": {"method": "Perturbation theory in r²SCAN+rVV10 by our DFT code, on a shifted 2×2×2 mesh, with the ions' part from the harmonic modes at Γ. One soft mode can dominate that part in a cell.", "known_error": "These weren't themselves checked against measurements. In 356 oxide cells both constants were a median 2% above those of a method in VASP, whose static constant erred by about 25% against measured oxides. That one was 1.6 to 1.8 times too high for five of nine films with much La or Zr, and only 0.4 to 0.6 of the four highest measured constants, those of Nb₂O₅, SrTa₂O₆, LaLuO₃ and a bismuth borate.", "electronic_dielectric_constant": 3.18, "static_dielectric_constant": 9.14, "mean_born_charges_e": {"Mg": 2.03, "N": -2.23, "O": -1.89, "Si": 3.02}}, "run_times": ["r²SCAN+rVV10 relaxation, perturbation theory with a field and Allen–Feldman sums in our DFT code (99 atoms): 436 s on 16 vCPUs (AMD EPYC)."]}